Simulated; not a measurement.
{"formula": "MgPd2F8", "space_group": "C2/m", "property": "band gap and magnetic moments under pressure", "method": {"name": "r²SCAN, from cells of slightly less and more volume with the shape and atoms relaxed, at 0 K", "program": "dft", "known_error": "In our tests of r²SCAN on nine mostly stiff crystals without moments, the gap's dE/d ln V was on average 1.0 eV from the measured one and its dE/dP 7 meV per GPa, though a soft crystal's error per GPa can be many times that, and those tests say nothing of a magnet's slopes."}, "notes": ["The remaining notes are on the crystal's structure and ground state.", "r²SCAN can choose the wrong magnetic order, or give one to a crystal that really has none."], "caution": "Some of these results are doubtful; see the notes after them.", "structure": {"cell": {"a": 9.028, "b": 6.631, "c": 4.541, "beta": 94.04}, "sites": [["Mg", "2a", 0, 0, 0], ["Pd", "4i", 0.3753, 0, 0.7499], ["F", "4i", 0.1622, 0, 0.7381], ["F", "4i", 0.404, 0, 0.2487], ["F", "8j", 0.1187, 0.2086, 0.2379]], "relaxed_in": "r²SCAN", "starting_structure": "a calculated one from the Alexandria database"}, "values": {"gap_slope_with_pressure_meV_per_GPa": -1.3, "gap_slope_with_log_volume_eV": 0.07, "least_direct_gap_slope_with_log_volume_eV": -0.7, "log_moment_slope_with_log_volume": 0.31, "hydrostatic_bulk_modulus_GPa": 56.9}, "ground_state": {"method": "r²SCAN", "program": "dft", "energy_above_hull_meV_per_atom": 79, "band_gap_eV": 1.27, "magnetic_order": "antiferromagnetic", "kind_of_order_is_decided_in_this_method": false}, "notes_on_the_results": {"notes": ["With 2% less and more volume (steps of 0.02 in ln V), and the shape and atoms relaxed, in the same magnetic order, the pressure changes by +1.18 and −1.10 GPa, which is a bulk modulus of 56.9 GPa. Each 1% of volume changes a by 0.48%, b by 0.18% and c by 0.28%, and the angles too.", "The r²SCAN gap changes by −3 meV when squeezed and by 0 meV when stretched, so dE/d ln V is 0.07 eV and dE/dP is −1.3 meV per GPa. The two sides differ, so that slope is rough.", "The least direct gap changes by +12 meV when squeezed and by −16 meV when stretched, so its dE/d ln V is −0.70 eV and its dE/dP is 12.3 meV per GPa.", "The integral of the spin density's size, which is 0.14 μB per atom, changes by −0.55% when squeezed and by +0.67% when stretched, so d ln m/d ln V is 0.31.", "A slope of under 1 eV in the volume is within the method's error, so even its sign is unsure.", "The remaining notes are on the crystal's structure and ground state.", "The magnetic order is undecided, since a start with parallel spins from this structure ends lower.", "Relaxed from the crystal's structure, a start with parallel spins ends as low or lower, so the magnetic order is in doubt.", "Without a U, the gap in r²SCAN of a compound with moments on an open d shell can be several times too narrow."]}, "run_times": {"this_property": ["r²SCAN relaxation in a fixed cell, 11 runs (22 atoms, 168 k-points, spin-polarised): from 29 s (3 steps) to 57 s (5 steps) on 16 vCPUs (AMD EPYC), summing to 7.7 min.", "r²SCAN single point with band energies, 3 runs (22 atoms, 168 k-points, spin-polarised): from 30 s (bands at 66 k-points) to 37 s (bands at 85 k-points) on 16 vCPUs (AMD EPYC), summing to 97 s.", "Together these used 2.5 vCPU-hours."]}}